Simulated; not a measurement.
{"formula": "Nd2Ta2O7Cl2", "space_group": "C2/m", "property": "refractive index and optical absorption", "method": {"name": "r²SCAN by independent particles, moved to HSE06's gap, without excitons, local fields, phonons or spin–orbit coupling", "program": "our DFT code"}, "notes": ["The 4f electrons of Nd are held in the core, so every transition from or to them is missing, and the real crystal can absorb light below these onsets.", "The onsets share the error of HSE06's gap. In our tests on 35 oxides of early transition metals to which it gave over 4 eV, HSE06's gap was always wider than the measured one, mostly an edge of absorption, by 1.0 eV on average.", "The remaining notes are on the crystal's structure and ground state.", "Nd is calculated as trivalent, with its 4f electrons held in the core, so their moment and levels are left out. Its PAW file is pslibrary's, regenerated with an added f projector that was set by agreement with VASP.", "The gap in r²SCAN is usually too narrow, but the 4f levels that are left out, above all Pr's and Tb's, can really lie inside a wide gap, and make the real one narrower still.", "The ground state's values with spin–orbit coupling are our DFT code's without it, plus the changes that VASP finds in r²SCAN, since our DFT code can't add it with our PAW files that hold 4f electrons in the core."], "caution": "Some of these results are doubtful; see the notes after them.", "values": {"refractive_index_at_long_wavelengths": 2.07, "electronic_permittivity": 4.3, "refractive_index_at_589_nm": 2.12, "refractive_index_at_589_nm_by_polarisation": {"at 35° from c": 2.1, "at 12° from a": 2.12, "along b": 2.14}, "birefringence_at_long_wavelengths": 0.026, "birefringence_at_589_nm": 0.033, "abbe_number": 35, "onset_of_direct_absorption_at_1_per_μm_eV": 4.78, "onset_above_band_gap_eV": 0.11, "onset_of_direct_absorption_at_10_per_μm_eV": 5.56, "direct_absorption_at_589_nm_per_μm": 0, "efficiency_of_an_ideal_solar_cell_0.5_μm_thick_by_direct_absorption_percent": 0.0}, "structure": {"cell": {"a": 15.408, "b": 3.923, "c": 6.912, "beta": 113.61}, "sites": [["Nd", "4i", 0.3085, 0, 0.3358], ["Ta", "4i", 0.0344, 0, 0.2977], ["O", "2a", 0, 0, 0], ["O", "4i", 0.0809, 0, 0.6528], ["O", "4i", 0.1741, 0, 0.4298], ["O", "4i", 0.4553, 0, 0.6638], ["Cl", "4i", 0.3219, 0, 0.9333]], "relaxed_in": "r²SCAN", "starting_structure": "a calculated one from the Materials Project"}, "ground_state": {"method": "r²SCAN", "program": "our DFT code", "energy_above_hull_meV_per_atom": 0, "magnetic_order_without_4f_moments": "none"}, "notes_on_the_results": {"notes": ["Every transition is moved up by 0.95 eV, which makes the least direct gap 4.69 eV, as in HSE06. That is also its band gap, to within 0.02 eV.", "The transition across r²SCAN's least direct gap, at Γ, is weak: its Kane energy 2|p|²/m is 0.15 eV, as a mean over polarisations. The first transition at that point whose mean Kane energy is 1 eV or more lies 1.53 eV higher.", "Some polarisation reaches 1 per μm at 4.69 eV, and at 5.16 eV all of them do, a spread of 0.47 eV. The first polarisation lies along b and the last at 9° from a, 90° apart.", "Up to 12 eV, the mean ε₂, smoothed, has peaks of 4.7 at 6.5 eV and 7.6 at 9.4 eV.", "Spin–orbit coupling, which is left out, narrows the least direct gap by an estimated 0.07 eV, and may move the onsets by as much."], "on_the_method": {"known_error": "We have no test with 4f electrons held in the core, and in our tests on 54 other crystals with direct gaps over 1.2 eV, it missed the refractive index measured below the gap by 3% on average."}}, "run_times": {"this_property": ["Our DFT code, HSE06 single point with band energies (13 atoms, 36 k-points, bands at 5 k-points): 67 s on 16 vCPUs (AMD EPYC).", "Our DFT code, r²SCAN single point with independent-particle optics, 2 runs (13 atoms, 80 k-points): 11 s (1 k-point for the optics, 44 empty bands) and 2.5 min (61 empty bands) on 4 vCPUs (AMD EPYC).", "Together these used 28 vCPU-minutes."]}}